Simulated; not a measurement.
{"formula": "SrPdPt2O6", "space_group": "Cmmm", "property": "large polarons", "method": {"name": "r²SCAN, by Fröhlich's model and Feynman's solution of it, from the band masses, the Born charges and the vibrations at Γ", "program": "dft", "known_error": "In our tests on six simple semiconductors and halides, the electrons' coupling lay within 20% of the value that follows from measurements in five (listed by Devreese, arXiv:cond-mat/0004497) and was half of it in CuCl (whose measured phonon we took from memory), and holes, edges of d or f bands and compounds of Pb, Bi or Po weren't tested."}, "notes": ["Spin–orbit coupling is left out. Where an edge is made of the levels of Pt, other than s levels, it can change that carrier's mass severalfold, and the other values change with the mass.", "Masses are in electron masses, at the polar phonons' energy from each band edge, and α is the Fröhlich coupling. The model leaves out short-range forces, which can trap a carrier whatever its α.", "Here k is in the reciprocal vectors of the cell that is given."], "caution": "Some of these results are doubtful; see the notes after them.", "values": {"electron_frohlich_coupling": 1.08, "electron_polaron_binding_meV": 41, "electron_polaron_mass_m_e": 3.1, "hole_frohlich_coupling": null, "hole_polaron_binding_meV": null, "hole_polaron_mass_m_e": null, "mean_longitudinal_polar_phonon_meV": 38}, "structure": {"cell": {"a": 7.347, "b": 10.41, "c": 3.219}, "sites": [["Sr", "2a", 0, 0, 0], ["Pd", "2b", 0.5, 0, 0], ["Pt", "4f", 0.25, 0.25, 0.5], ["O", "4j", 0, 0.1731, 0.5], ["O", "8p", 0.202, 0.3676, 0]], "relaxed_in": "r²SCAN", "starting_structure": "a guess, made by putting other elements into another crystal's structure, and relaxing or resizing it with learned potentials"}, "ground_state": {"method": "r²SCAN", "program": "dft", "energy_above_hull_meV_per_atom": 1, "magnetic_order": "none"}, "notes_on_the_results": {"notes": ["ε∞ is 9.67 and ε₀ is 13.9, and 1/ε∞ − 1/ε₀, as a mean over directions, is 0.0315. The longitudinal polar modes that screen most lie between 15 and 81 meV. One mean stands for them only roughly.", "Electrons, at the zone-boundary point k = (0, 1, 0.5): the conductivity mass is 2.5, and α uses ⟨√m⟩² = 2.9. Summed over the polar modes, α is 1.08, and with a mean phonon of 38 meV the length √(ħ/2mω) is 5.8 Å. The polaron is bound by 41.5 meV, and its mass is 3.1. So heavy a carrier, with so short a length, may really be a small polaron, which this model doesn't describe.", "Holes, at the zone-boundary point k = (0, 0, 0.5): the conductivity mass is 2.0, and α uses ⟨√m⟩² = 2.3. Summed over the polar modes, α is 0.95, and with a mean phonon of 38 meV the length √(ħ/2mω) is 6.5 Å. The polaron is bound by 37.0 meV, and its mass is 2.4. With the band's anisotropy, the coupling adds to the polaron's mass, to first order, as α = 1.22 would in a round band. By direction and band, the masses run from about 0.86 to 6.1 or more, so one mass stands for them only roughly. None of these numbers for the holes counts as a value, since in r²SCAN another valley at the zone-boundary point k = (0, 1, 0), or a flat stretch of the band, lies within 0.05 eV of their edge, and the model leaves that out.", "Each band within 0.12 eV of an edge is calculated out to 0.4 Å⁻¹ from it, and interpolated smoothly between the calculated directions. The conductivity mass is from the carriers' mean squared speed in those bands, by Boltzmann's weights. Their kT is set to two fifths of the phonons' energy, so that a parabolic band's current would be carried at that energy.", "For the coupling and the range of masses, a band is taken as a parabola in each direction, which understates α and the polaron's mass where it flattens further out. Where it doesn't reach the phonons' energy, the parabola is fitted where it comes nearest to that, and is rough. In the coupling, a split-off band counts by its Boltzmann factor at 300 K, or is left out if it's over 0.04 eV away and flat in some direction. A polaron's mass is the conductivity mass times the factor that Feynman's whole solution gives for the ellipsoid that best fits its band.", "With so narrow a calculated gap, ε∞ and a light band's mass can be far off, and the polarons' values with them.", "The remaining notes are on the crystal's structure and ground state.", "In r²SCAN, a gap as narrow as this crystal's is often half the real one, or less."]}, "run_times": {"this_property": ["r²SCAN DFPT Γ-point phonons, permittivity and Born charges with their ground state (10 atoms, 300 k-points, further k-points of its own for the field's response): 61 s on 16 vCPUs (AMD EPYC).", "r²SCAN single point with band energies, 5 runs (10 atoms, 168 k-points): from 6 s to 16 s (both of those: bands at 4 k-points) on 4 vCPUs, summing to 52 s.", "Together these used 20 vCPU-minutes."]}}